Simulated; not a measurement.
{"formula": "Mg6ZnIn", "space_group": "P4/mmm", "property": "electric field gradients and quadrupole couplings", "method": {"name": "r²SCAN", "program": "dft", "known_error": "In our tests on 74 crystals, 83 quadrupole couplings of various elements lay typically 10% from the measured ones, and within 25% four times in five, though small ones can be far off."}, "notes": ["The gradients are for atoms at rest. Vzz is the tensor's principal value of largest size. A coupling is the size of eQVzz/h, for the isotope's tabulated quadrupole moment Q (Stone, IAEA, INDC(NDS)-0833, 2021). A site's number counts its element's sites in the structure's order.", "Spin–orbit coupling is left out, which can move the gradients at and beside In. In our tests it moved some heavy elements' by next to nothing, and Bi's in Bi₂Se₃ by over half."], "caution": "Some of these results are doubtful; see the notes after them.", "structure": {"cell": {"a": 4.383, "c": 8.746}, "sites": [["Mg", "1a", 0, 0, 0], ["Mg", "1b", 0, 0, 0.5], ["Mg", "4i", 0, 0.5, 0.2393], ["Zn", "1c", 0.5, 0.5, 0], ["In", "1d", 0.5, 0.5, 0.5]], "relaxed_in": "r²SCAN", "starting_structure": "a calculated one from the Alexandria database"}, "values": {"sites": {"Mg1": {"Vzz_1e21_V_per_m2": -0.28, "asymmetry": 0.0, "isotope": "25Mg", "quadrupole_coupling_size_MHz": 1.36, "highest_NQR_line_MHz": 0.409}, "Mg2": {"Vzz_1e21_V_per_m2": -0.03}, "Mg3": {"Vzz_1e21_V_per_m2": -0.2, "asymmetry": 0.23, "isotope": "25Mg", "quadrupole_coupling_size_MHz": 0.973, "highest_NQR_line_MHz": 0.289}, "Zn": {"Vzz_1e21_V_per_m2": null}, "In": {"Vzz_1e21_V_per_m2": 1.51, "asymmetry": 0.0, "Vzz_axis": "along c", "isotope": "115In", "quadrupole_coupling_size_MHz": 28.1, "highest_NQR_line_MHz": 4.69}}}, "ground_state": {"method": "r²SCAN", "program": "dft", "energy_above_hull_meV_per_atom": 34, "magnetic_order": "none"}, "notes_on_the_results": {"notes": ["In 10²¹ V/m², Vzz comes out as −0.18 (asymmetry 0.00) at Zn. That isn't given as a value, since it changes much with the k-points.", "At In, a coarser mesh of k-points changes the gradient by 10%.", "By Löwdin's projections, In's p orbital along the axis of Vzz holds 1.25 electrons, and the two across it 1.21 each on average. These counts move charge from anions to cations, so they compare only between sites with like neighbours, and to about 0.03 electron. In our tests an imbalance of under 0.2 electron followed the gradient poorly.", "At Mg1, Mg2 and Mg3, a coarser mesh of k-points may change the gradient by up to a quarter, or by 0.04 × 10²¹ V/m² where it is small.", "At Mg2 the asymmetry comes out as 0.00, and 25Mg's coupling and highest NQR line as 0.168 and 0.05 MHz. Only Vzz is given as a value, and it shows only that the gradient is near zero, since in a metal so small a one may be mostly the k-mesh's noise."]}, "run_times": {"this_property": ["r²SCAN single point with electric field gradients (8 atoms, 2,366 k-points): 14 s on 16 vCPUs (Intel Xeon).", "r²SCAN single point with electric field gradients (8 atoms, 1,152 k-points): 20 s on 4 vCPUs (Intel Xeon).", "r²SCAN single point (8 atoms, 512 k-points): 13 s on 4 vCPUs (Intel Xeon).", "Together these used 5.9 vCPU-minutes."]}}